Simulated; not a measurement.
{"formula": "ZnS", "space_group": "P6_3mc", "property": "point defect", "of": {"defect": "Cl on S's site", "site": ["S", "2b", "1/3", "2/3", 0.4375]}, "method": {"name": "r²SCAN supercell at one k-point, searched from several starting structures in PBEsol, corrected for its size, and set against HSE06's band edges, with the energies of the states that are stable or nearly so from a larger supercell of 112 atoms", "program": "VASP 6.6.1, with our DFT code for the band edges and the permittivity, and pydefect 0.10.1 for the correction", "known_error": "Twenty donors' levels were 0.15 eV from measured ones on average, but the seven deeper than 0.1 eV were 0.4 off and the worst 1.4; formation energies were 0.5 eV off for Schottky and Frenkel pairs, nearly all in halides, and a like calculation of neutral oxygen vacancies was 0.8 eV off; those tests had no larger supercell."}, "notes": ["Only the nearest neighbours are listed, so longer bonds may be left out. An element's sites are numbered in the order in which the structure lists them. HSE06 often makes so wide a gap too narrow, by a few tenths of an eV or, in the widest, by over 2 eV, so levels may lie further from one edge or both than is given, and one just inside the true gap may be missed. The edges' error also passes into the formation energies of charged states, and of those with a shallow or localised carrier.", "The remaining notes are on the crystal's structure and ground state.", "The gap in r²SCAN is typically 20 to 30% too narrow, by our tests."], "caution": "Some of these results are doubtful; see the notes after them.", "values": {"host_band_gap_eV": 3.4, "stable_charges": [1, -1], "further_charges_may_be_stable": true, "transition_levels": [{"charges": "+1/-1", "above_valence_band_eV": 3.28, "below_conduction_band_eV": 0.12}], "formation_energy_with_fermi_level_at_valence_band_top_eV": {"+1": -1.41, "-1": 5.15}, "formation_energy_with_fermi_level_in_mid_gap_eV": 0.29, "growth_for_these_energies": {"favours_the_defect": "most", "chemical_potentials_from_elements_at_0_K_eV": {"Cl": -2.07, "S": -1.96}, "in_equilibrium_with": ["elemental Zn", "solid ZnCl₂ from the Materials Project"]}}, "structure": {"cell": {"a": 3.809, "c": 12.466}, "sites": [["Zn", "2a", 0, 0, 0], ["Zn", "2b", "1/3", "2/3", 0.2499], ["S", "2a", 0, 0, 0.1871], ["S", "2b", "1/3", "2/3", 0.4375]], "relaxed_in": "r²SCAN", "starting_structure": "a measured one from the Crystallography Open Database"}, "ground_state": {"method": "r²SCAN", "program": "our DFT code", "energy_above_hull_meV_per_atom": 0, "magnetic_order": "none"}, "notes_on_the_results": {"notes": ["Charges from +1 to −1 were calculated, in a supercell of 56 atoms whose images lie 10.1 Å apart. There, at one mean-value k-point, away from Γ, VASP relaxed 22 defect structures with PBEsol, and then, with r²SCAN, the best at each charge that the defect held. A relaxation stops, often at its first step in the second functional, once it is predicted to gain under 4 meV more in the first or 8 meV in the second, and that gain is counted. One that runs out of steps may have up to 50 meV left. The size correction (after Kumagai and Oba) uses a static permittivity of 8.4 to 8.6 by axis. Each of two sites of S had its own search through the charges. The numbers here are for the site S2, on which the defect costs least in r²SCAN, to within 0.05 eV, at a charge of −1.", "Aligned by the mean electrostatic potential, HSE06's valence-band top lies 0.46 eV below r²SCAN's, and its conduction-band bottom 0.20 eV above r²SCAN's, whose gap is 2.74 eV with the supercell's settings. Unless it is said below, a deep level stays put while those edges move, so its depth changes by that edge's shift.", "With r²SCAN, VASP also relaxed the states that are stable or nearly so in a larger supercell, of 112 atoms whose images lie 13.2 Å apart, and corrected them likewise. That changed their energies by −0.01 eV at +1 and +0.03 eV at −1. The results include those changes, while the structures and any other state's energy are the first cell's. Counting from the valence-band top, the first cell alone gave (+1/−1) at 3.26 eV.", "The level (+1/−1) takes more than one electron at once, but there the charge 0 lies 0.09 eV higher by a hydrogen-like estimate, so near that a negative U isn't shown.", "At a charge of +1, it has 4 Zn at 2.54 to 2.59 Å, where S had 4 Zn at 2.33 Å. At a charge of −1, it has 3 Zn at 2.33 to 2.57 Å, where S had 4 Zn at 2.33 Å (of which 1 Zn is now 3.24 Å away), and lies 1.0 Å off the site, and one Zn atom has moved 1.2 Å off its site.", "The levels on the other site are only for information, and are from r²SCAN's energies in the first supercell, counted from HSE06's valence-band top. On S1 it costs 0.02 eV more in mid-gap, and has (+1/−1) at 3.27 eV.", "Cl₂ is taken as no richer than at 1000 K and 1 bar, and all else is at 0 K. With the Fermi level less than 1.41 eV above the valence-band top its energy is below zero, so it would form until it had pushed the Fermi level back.", "Another form of this crystal is 1 meV per atom lower, so this one may be unstable to a distortion that this supercell can't hold."]}, "run_times": {"this_property": ["Our DFT code, r²SCAN single point (8 atoms, 72 k-points): 7 s on 4 vCPUs (AMD EPYC).", "Our DFT code, HSE06 single point (8 atoms, 72 k-points): 16 s on 16 vCPUs (AMD EPYC).", "Our DFT code, r²SCAN single point with band energies (8 atoms, 192 k-points, bands at 4 k-points): 6 s on 4 vCPUs (AMD EPYC).", "Our DFT code, r²SCAN DFPT Γ-point phonons, permittivity and Born charges with their ground state (8 atoms, 147 k-points, further k-points of its own for the field's response): 23 s on 16 vCPUs (AMD EPYC).", "pydefect, finite-size charge corrections, 31 runs: 2 to 5 s each on 4 vCPUs (AMD EPYC), summing to 83 s.", "Its runs, timed or not, include those on the perfect crystal, and any on an element, but not those behind its hull of competing phases."]}}